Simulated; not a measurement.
{"formula": "AlNbO4", "space_group": "C2/m", "property": "dielectric response", "method": {"name": "r²SCAN perturbation theory, at 0 K", "program": "dft", "known_error": "In our tests against measurements, in r²SCAN, electronic permittivities under 5, in transition metals' compounds, were typically 10% off (4 crystals), and static ones under 20 were 4% off (85, mostly measured at room temperature)."}, "notes": ["The indices and the reflectance, at normal incidence, hold well below the gap and above the vibrations, and the polarisability is by Clausius and Mossotti's relation. A single permittivity is a mean over directions, and the single index and the reflectance follow from the mean electronic permittivity. The principal indices are listed lowest first, and the birefringence is their spread.", "Tensors have x along a and y in the plane of a and b, and a Born tensor is that of the atom at its site's listed position, with a row for each direction of the field. An element's sites are numbered in the structure's order.", "The listed frequencies are harmonic, at Γ and transverse, with each degenerate set given once. Stability away from Γ wasn't calculated.", "The remaining notes are on the crystal's structure and ground state.", "A crystal with this formula and space group has been made, but this one began from another, predicted structure, and needn't have the same arrangement of atoms.", "In a wide-gap oxide of Ti, V, Nb, Ta, Mo or W, the gap in r²SCAN is typically 0 to 15% below the measured edge of absorption, by our tests."], "caution": "The crystal's structure or ground state is in some doubt; see the notes after the results.", "structure": {"cell": {"a": 11.828, "b": 3.769, "c": 6.611, "beta": 105.91}, "sites": [["Al", "4i", 0.0994, 0, 0.1814], ["Nb", "4i", 0.1905, 0, 0.7521], ["O", "4i", 0.0624, 0, 0.8778], ["O", "4i", 0.1291, 0, 0.4748], ["O", "4i", 0.2659, 0, 0.1721], ["O", "4i", 0.3651, 0, 0.8056]], "relaxed_in": "r²SCAN", "starting_structure": "a calculated one from the Materials Project"}, "values": {"static_permittivity": 11.2, "electronic_permittivity": 3.83, "ionic_permittivity": 7.34, "refractive_index": 1.96, "principal_refractive_indices": [1.897, 1.983, 1.987], "birefringence": 0.09, "reflectance_below_the_gap": 0.105, "electronic_polarisability_Å3_per_formula_unit": 8.2, "static_permittivity_tensor": [[9.69, 0, -1.53], [0, 14.4, 0], [-1.53, 0, 9.45]], "electronic_permittivity_tensor": [[3.76, 0, -0.17], [0, 3.95, 0], [-0.17, 0, 3.77]], "born_charges_e": [{"site": "Al", "mean": 3.5, "tensor": [[3.74, 0, -0.08], [0, 2.95, 0], [-0.18, 0, 3.81]]}, {"site": "Nb", "mean": 5.17, "tensor": [[4.73, 0, -0.33], [0, 6.23, 0], [-0.36, 0, 4.56]]}, {"site": "O1", "mean": -2.32, "tensor": [[-3.72, 0, 0.72], [0, -1.17, 0], [0.68, 0, -2.07]]}, {"site": "O2", "mean": -1.78, "tensor": [[-0.94, 0, -0.03], [0, -0.96, 0], [-0.12, 0, -3.44]]}, {"site": "O3", "mean": -2.46, "tensor": [[-1.25, 0, -0.04], [0, -4.64, 0], [0, 0, -1.5]]}, {"site": "O4", "mean": -2.11, "tensor": [[-2.56, 0, -0.23], [0, -2.41, 0], [-0.03, 0, -1.36]]}], "infrared_active_frequencies_cm-1": [204, 237, 286, 288, 334, 363, 386, 438, 469, 516, 537, 575, 700, 721, 945], "permittivity_that_each_adds": [0.94, 0.28, 0.22, 0.31, 0.1, 0.84, 0.27, 0.66, 0.85, 1.27, 0.41, 0.62, 0.2, 0.2, 0.18], "other_optical_frequencies_cm-1": [134, 142, 179, 208, 224, 291, 310, 315, 381, 386, 457, 502, 516, 531, 571, 722, 826, 936], "highest_polar_longitudinal_frequency_cm-1": 1036}, "measured": ["Measured: static permittivity 12 (ceramic, at microwave frequency)."], "ground_state": {"method": "r²SCAN", "program": "dft", "energy_above_hull_meV_per_atom": 51, "magnetic_order": "none"}, "notes_on_the_results": {"notes": ["Of the 7.34 that the ions add to the mean permittivity, 1.27 comes from the vibration at 516 cm⁻¹ (kinetic energy 89% O), 0.94 from that at 204 cm⁻¹ (42% Nb, 29% O and 29% Al) and 0.85 from that at 469 cm⁻¹ (56% O and 37% Al). The polar vibrations' mean frequency, weighted by what each adds and taken over inverse squares, is 351 cm⁻¹.", "The lowest optical vibration's kinetic energy is 82% Nb, and the highest one's 92% O.", "The structure's symmetry forbids piezoelectricity.", "The remaining notes are on the crystal's structure and ground state.", "The crystal lies 51 meV per atom above another structure of this formula, one from the Materials Project in space group C2/m too but with its atoms arranged differently."]}, "run_times": {"this_property": ["r²SCAN DFPT Γ-point phonons, permittivity and Born charges with their ground state (12 atoms, 72 k-points, further k-points of its own for the field's response): 18 s on 16 vCPUs (AMD EPYC)."]}}